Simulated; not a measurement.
{"step": "H2* + Cl* → HCl* + H*", "face": "RuAl(110)", "about": "Part of a network of reactions for the thermal atomic layer deposition of RuAl on itself. The slab was cut from the crystal at rev-vdW-DF2's lattice (a = 2.993 Å), and is 6.3 Å thick, with its lowest 50% of atoms held and Al and Ru outermost. In rev-vdW-DF2 its surface energy is 42% above that of the lowest face that was tried, (100), at chemical potentials midway between those of the film's equilibria with its two neighbouring solids. In rev-vdW-DF2's tests of this slab with Cl, CO and an adatom, a finer k-mesh than the energies' moved an energy of adsorption by up to 0.007 eV (0.4%), a wider cell (where the site was the same) by 0.01 eV (0.6%), and more held layers by 0.05 eV (2.7%), where the percentages are of those energies' mean size. The clean slab has no moment in rev-vdW-DF2, but r²SCAN+rVV10 has a magnetic state that is 1 meV an atom lower, which isn't used.", "method": "Plane-wave PAW DFT in our DFT code. rev-vdW-DF2 made the structures and vibrations, from starts that learned potentials proposed, and r²SCAN+rVV10, optB88-vdW and RPBE are single points on those structures. optB88-vdW is close kin to rev-vdW-DF2, so their agreement shows little, and RPBE has no dispersion, so it binds large fragments too weakly. A star marks what is adsorbed. Each fragment is alone in its cell on a clean face, where a film that grows is crowded and rough. Energies are electronic, with no zero-point energy unless they say so. The slab is Al32Ru32, with its lowest 32 atoms held, in a cell of 1.01 nm² by 22.5 Å, with a dipole correction. Its k-mesh is 2×2 shifted for structures and 3×3 for energies, which are extrapolated from a Gaussian smearing of 0.2 eV. Each energy had a search for lower electronic states. rev-vdW-DF2's also tested for a magnet, and the other methods have spin only where it found one. Reactants and products are each at their lowest found, and apart, from runs that aren't among those timed here. For a metal complex that any cycle doses, a whole silane, H2, O2, O3 and N2O, that is only among the forms in which it lands from the gas.", "search": "The learned potential PET-MAD began 36 scans and 80 guesses with the bonds half made, and refined the lowest.", "known_errors": ["Against 9 binding energies of H, O and small molecules on Ru, Rh and Ir, derived from measurements, the mean absolute error was 0.33 eV (29% of the mean size) in rev-vdW-DF2, 0.49 (43%) in r²SCAN+rVV10, 0.33 (29%) in optB88-vdW and 0.29 (25%) in RPBE. In rev-vdW-DF2, all of them were too strong. RPBE's error is mostly that of NH₃ and two alkanes, which it binds too weakly or not at all. In rev-vdW-DF2, 7 differences between them of over 0.2 eV (0.61 on average) were 25% off, and 100% had the right sign. So rev-vdW-DF2 missed our pass mark (0.2 eV and 25%, with differences under 50% off and 85% right in sign). Trends between faces are barely tested. No measured case had a halogen, a precursor or a large ligand, or was on Mo or a compound.", "A random 162 steps were searched again on PET-MAD alone, about three times as hard and from another seed. In rev-vdW-DF2 its top was over 0.1 eV lower (about 14% of a typical barrier) in 24, and that much higher in 11. Only 10 of the lower ones were converged saddles that lead to the products, and those were at most 0.5 eV lower.", "As a test of the program alone, VASP made r²SCAN+rVV10 single points on the same structures for 1099 steps of smaller fragments without spin. Its barriers differed from our DFT code's by a mean 0.004 eV (0.6% of their mean size), and by at most 0.03."], "outcome": "Its barrier is unknown, which doesn't show that the step is slow. The search with the potential found no path from these reactants to these products.", "reaction_energy_eV": {"rev-vdW-DF2": 1.14, "r²SCAN+rVV10": 1.19, "optB88-vdW": 1.11, "RPBE": 0.97, "range": "0.22 eV, 20% of their mean size (0.08 eV without RPBE)", "signs": "agree"}, "run_times": ["a search for a fragment's poses with the learned potential PET-MAD (66 atoms): 217 s on 16 vCPUs (Intel Xeon).", "a search for a step's saddles with the learned potential PET-MAD (67 atoms): 1,977 s on 16 vCPUs (Intel Xeon)."]}